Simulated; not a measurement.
{"series": "C on P in InAlP₂", "what_changes": "the dopant's concentration, and with it the shape of its ordered array", "about": "These values are gathered from the members' own records, and the series may have further members that aren't given here. A pair of members is compared in the methods that have both. The methods disagree on it if two put it in opposite orders, each by more than any stated margin, and it's otherwise too close to tell if one is within that margin. Signs are counted likewise. A percentage is null where the mean size is within the margin. Agreement between methods doesn't show that they're right.", "quantities": [{"quantity": "free electrons for each dopant, with holes negative", "methods_and_checks": ["Plane-wave PAW calculations in VASP 6.6.1 (our patched build) of ordered supercells with the undoped lattice, on r²SCAN's structures (with rVV10 in a layered host), with no spin–orbit coupling. Our own script unfolds their bands onto the host's."], "members": [{"member": "1.56% of the P sites (3.4×10²⁰ cm⁻³)", "note": "In TASK the conduction edge is another state than in the other methods.", "r²SCAN": -1.0, "TASK": -1.0, "LAK": -1.0}, {"member": "3.12% of the P sites (6.8×10²⁰ cm⁻³)", "note": "In TASK the conduction edge is another state than in the other methods.", "HSE06": -1.0, "r²SCAN": -1.0, "TASK": -1.0, "LAK": -1.0}, {"member": "6.25% of the P sites (1.4×10²¹ cm⁻³)", "note": "In TASK the conduction edge is another state than in the other methods.", "HSE06": -1.0, "r²SCAN": -1.0, "TASK": -1.0, "LAK": -1.0}], "agreement": {"margin": 0.15, "all methods": {"on_each_member's_sign": {"agree": 3, "disagree": 0}, "on_each_pair's_order": {"agree": 0, "disagree": 0, "too_close_to_tell": 3}}, "TASK against r²SCAN": {"on_each_member's_sign": {"agree": 3, "disagree": 0}, "on_each_pair's_order": {"agree": 0, "disagree": 0, "too_close_to_tell": 3}, "mean_difference": 0.0, "mean_absolute_difference_as_percent_of_the_mean_size": 0.0, "mean_absolute_difference_in_changes_between_members_as_percent_of_their_mean_size": null}, "LAK against r²SCAN": {"on_each_member's_sign": {"agree": 3, "disagree": 0}, "on_each_pair's_order": {"agree": 0, "disagree": 0, "too_close_to_tell": 3}, "mean_difference": 0.0, "mean_absolute_difference_as_percent_of_the_mean_size": 0.0, "mean_absolute_difference_in_changes_between_members_as_percent_of_their_mean_size": null}, "HSE06 against r²SCAN": {"on_each_member's_sign": {"agree": 2, "disagree": 0}, "on_each_pair's_order": {"agree": 0, "disagree": 0, "too_close_to_tell": 1}, "mean_difference": 0.0, "mean_absolute_difference_as_percent_of_the_mean_size": 0.0, "mean_absolute_difference_in_changes_between_members_as_percent_of_their_mean_size": null}}}, {"quantity": "the change in the gap between the host's band edges, at the undoped lattice, in eV", "methods_and_checks": ["Plane-wave PAW calculations in VASP 6.6.1 (our patched build) of ordered supercells with the undoped lattice, on r²SCAN's structures (with rVV10 in a layered host), with no spin–orbit coupling. Our own script unfolds their bands onto the host's. None of these functionals has the carriers' dynamical screening, which narrows a real doped crystal's gap, and only the hybrid has part of their exchange. The gap's narrowing by carriers missed our check: for Si in β-Ga₂O₃ and Zn in GaAs, HSE06 gave only about 12% of that inferred from measurements, and the meta-GGAs about 5%. For 11 isovalent dopants in tetrahedral hosts and In₂O₃, HSE06's change of gap, with the lattice free, always had the measured sign, and a median error of 0.02 eV, or 18% (15 to 34% in the meta-GGAs). It missed our check on the differences between one host's dopants. The array's shape matters. For 147 dopants in two shapes of cell, scaled to one concentration, r²SCAN's change of gap differed by a median of 0.012 eV (28% of it), and for one in ten by over 0.04 eV, or more than its own size. The edges are the host's own, at Γ and at M, and each is the mean of any states that the dopant splits, at one k-point of the cell. Its own states, a split-off one or another valley may lie further into the gap."], "members": [{"member": "1.56% of the P sites (3.4×10²⁰ cm⁻³)", "note": "In TASK the conduction edge is another state than in the other methods.", "r²SCAN": -0.008, "TASK": -0.002, "LAK": -0.012}, {"member": "3.12% of the P sites (6.8×10²⁰ cm⁻³)", "note": "In TASK the conduction edge is another state than in the other methods.", "HSE06": -0.04, "r²SCAN": -0.005, "TASK": 0.0, "LAK": -0.01}, {"member": "6.25% of the P sites (1.4×10²¹ cm⁻³)", "note": "In TASK the conduction edge is another state than in the other methods.", "HSE06": -0.06, "r²SCAN": -0.012, "TASK": 0.019, "LAK": -0.018}], "agreement": {"margin": 0.01, "all methods": {"on_each_member's_sign": {"agree": 0, "disagree": 1, "too_close_to_tell": 2}, "on_each_pair's_order": {"agree": 0, "disagree": 1, "too_close_to_tell": 2}}, "TASK against r²SCAN": {"on_each_member's_sign": {"agree": 0, "disagree": 1, "too_close_to_tell": 2}, "on_each_pair's_order": {"agree": 0, "disagree": 0, "too_close_to_tell": 3}, "mean_difference": 0.014, "mean_absolute_difference_as_percent_of_the_mean_size": null, "mean_absolute_difference_in_changes_between_members_as_percent_of_their_mean_size": null}, "LAK against r²SCAN": {"on_each_member's_sign": {"agree": 1, "disagree": 0, "too_close_to_tell": 2}, "on_each_pair's_order": {"agree": 0, "disagree": 0, "too_close_to_tell": 3}, "mean_difference": -0.005, "mean_absolute_difference_as_percent_of_the_mean_size": null, "mean_absolute_difference_in_changes_between_members_as_percent_of_their_mean_size": null}, "HSE06 against r²SCAN": {"on_each_member's_sign": {"agree": 1, "disagree": 0, "too_close_to_tell": 1}, "on_each_pair's_order": {"agree": 0, "disagree": 0, "too_close_to_tell": 1}, "mean_difference": -0.0415, "mean_absolute_difference_as_percent_of_the_mean_size": null, "mean_absolute_difference_in_changes_between_members_as_percent_of_their_mean_size": null}}}, {"quantity": "the change in the gap once the lattice is free, in eV", "methods_and_checks": ["Plane-wave PAW calculations in VASP 6.6.1 (our patched build) of ordered supercells with the undoped lattice, on r²SCAN's structures (with rVV10 in a layered host), with no spin–orbit coupling. Our own script unfolds their bands onto the host's. None of these functionals has the carriers' dynamical screening, which narrows a real doped crystal's gap, and only the hybrid has part of their exchange. The gap's narrowing by carriers missed our check: for Si in β-Ga₂O₃ and Zn in GaAs, HSE06 gave only about 12% of that inferred from measurements, and the meta-GGAs about 5%. For 11 isovalent dopants in tetrahedral hosts and In₂O₃, HSE06's change of gap, with the lattice free, always had the measured sign, and a median error of 0.02 eV, or 18% (15 to 34% in the meta-GGAs). It missed our check on the differences between one host's dopants. The array's shape matters. For 147 dopants in two shapes of cell, scaled to one concentration, r²SCAN's change of gap differed by a median of 0.012 eV (28% of it), and for one in ten by over 0.04 eV, or more than its own size. The edges are the host's own, at Γ and at M, and each is the mean of any states that the dopant splits, at one k-point of the cell. Its own states, a split-off one or another valley may lie further into the gap. To that is added the undoped host's change of gap, in r²SCAN, under the strain that would free the doped cell."], "members": [{"member": "1.56% of the P sites (3.4×10²⁰ cm⁻³)", "note": "In TASK the conduction edge is another state than in the other methods.", "r²SCAN": -0.028, "LAK": -0.031}, {"member": "3.12% of the P sites (6.8×10²⁰ cm⁻³)", "note": "In TASK the conduction edge is another state than in the other methods.", "HSE06": -0.077, "r²SCAN": -0.042, "LAK": -0.047}, {"member": "6.25% of the P sites (1.4×10²¹ cm⁻³)", "note": "In TASK the conduction edge is another state than in the other methods.", "HSE06": -0.125, "r²SCAN": -0.078, "LAK": -0.083}], "agreement": {"margin": 0.01, "all methods": {"on_each_member's_sign": {"agree": 3, "disagree": 0}, "on_each_pair's_order": {"agree": 3, "disagree": 0}}, "LAK against r²SCAN": {"on_each_member's_sign": {"agree": 3, "disagree": 0}, "on_each_pair's_order": {"agree": 3, "disagree": 0}, "mean_difference": -0.00433, "mean_absolute_difference_as_percent_of_the_mean_size": 8.8, "mean_absolute_difference_in_changes_between_members_as_percent_of_their_mean_size": 4.0}, "HSE06 against r²SCAN": {"on_each_member's_sign": {"agree": 2, "disagree": 0}, "on_each_pair's_order": {"agree": 1, "disagree": 0}, "mean_difference": -0.041, "mean_absolute_difference_as_percent_of_the_mean_size": 68.3, "mean_absolute_difference_in_changes_between_members_as_percent_of_their_mean_size": 33.3}}}, {"quantity": "the Fermi level's depth into the valence band, in eV", "methods_and_checks": ["Plane-wave PAW calculations in VASP 6.6.1 (our patched build) of ordered supercells with the undoped lattice, on r²SCAN's structures (with rVV10 in a layered host), with no spin–orbit coupling. Our own script unfolds their bands onto the host's. The rise of the absorption edge, or of the Fermi level over the valence edge, missed our check: for 10 donors in oxides and GaN, HSE06's was always above the measured one, by a median of 0.24 eV, or 82%, and the meta-GGAs' by 0.23 to 0.29 eV. It had the right order in 39 of the 41 pairs of one lab's samples that differ by over 0.05 eV. Between two shapes of cell, for 120 donors and acceptors in r²SCAN, the dopant's effect on the Fermi level differed by a median of 0.006 eV (2% of its depth), and for one in ten by over 0.04 eV (9%). Its effect on the mass differed by under 4% of the mass for nine in ten."], "members": [{"member": "1.56% of the P sites (3.4×10²⁰ cm⁻³)", "note": "In TASK the conduction edge is another state than in the other methods.", "r²SCAN": 0.147, "TASK": 0.15, "LAK": 0.137}, {"member": "3.12% of the P sites (6.8×10²⁰ cm⁻³)", "note": "In TASK the conduction edge is another state than in the other methods.", "HSE06": 0.226, "r²SCAN": 0.205, "TASK": 0.211, "LAK": 0.192}, {"member": "6.25% of the P sites (1.4×10²¹ cm⁻³)", "note": "In TASK the conduction edge is another state than in the other methods.", "HSE06": 0.309, "r²SCAN": 0.285, "TASK": 0.294, "LAK": 0.27}], "agreement": {"margin": 0.03, "all methods": {"on_each_member's_sign": {"agree": 3, "disagree": 0}, "on_each_pair's_order": {"agree": 3, "disagree": 0}}, "TASK against r²SCAN": {"on_each_member's_sign": {"agree": 3, "disagree": 0}, "on_each_pair's_order": {"agree": 3, "disagree": 0}, "mean_difference": 0.006, "mean_absolute_difference_as_percent_of_the_mean_size": 2.8, "mean_absolute_difference_in_changes_between_members_as_percent_of_their_mean_size": 4.3}, "LAK against r²SCAN": {"on_each_member's_sign": {"agree": 3, "disagree": 0}, "on_each_pair's_order": {"agree": 3, "disagree": 0}, "mean_difference": -0.0127, "mean_absolute_difference_as_percent_of_the_mean_size": 6.0, "mean_absolute_difference_in_changes_between_members_as_percent_of_their_mean_size": 3.6}, "HSE06 against r²SCAN": {"on_each_member's_sign": {"agree": 2, "disagree": 0}, "on_each_pair's_order": {"agree": 1, "disagree": 0}, "mean_difference": 0.0225, "mean_absolute_difference_as_percent_of_the_mean_size": 9.2, "mean_absolute_difference_in_changes_between_members_as_percent_of_their_mean_size": 3.8}}}, {"quantity": "the holes' optical mass, in free electron masses", "methods_and_checks": ["Plane-wave PAW calculations in VASP 6.6.1 (our patched build) of ordered supercells with the undoped lattice, on r²SCAN's structures (with rVV10 in a layered host), with no spin–orbit coupling. Our own script unfolds their bands onto the host's. The masses missed our check against measured plasma energies: for 10 pairs of host and dopant, HSE06's median error was 32%, and the meta-GGAs' 19 to 34%. In HSE06, Mo in In₂O₃ got no mass, and counts as a miss. P in Ge was within 1%, Sn in In₂O₃ about 10% too light, C in GaAs 45% too heavy, and Nb in SrTiO₃ 65% too light. Two labs' masses for Al in ZnO themselves differ by a factor of 1.8. Between two shapes of cell, for 120 donors and acceptors in r²SCAN, the dopant's effect on the Fermi level differed by a median of 0.006 eV (2% of its depth), and for one in ten by over 0.04 eV (9%). Its effect on the mass differed by under 4% of the mass for nine in ten."], "members": [{"member": "1.56% of the P sites (3.4×10²⁰ cm⁻³)", "note": "In TASK the conduction edge is another state than in the other methods.", "r²SCAN": 0.595, "TASK": 0.586, "LAK": 0.644}, {"member": "3.12% of the P sites (6.8×10²⁰ cm⁻³)", "note": "In TASK the conduction edge is another state than in the other methods.", "HSE06": 0.631, "r²SCAN": 0.678, "TASK": 0.662, "LAK": 0.718}, {"member": "6.25% of the P sites (1.4×10²¹ cm⁻³)", "note": "In TASK the conduction edge is another state than in the other methods.", "HSE06": 0.677, "r²SCAN": 0.715, "TASK": 0.695, "LAK": 0.752}], "agreement": {"margin": 0.05, "all methods": {"on_each_member's_sign": {"agree": 3, "disagree": 0}, "on_each_pair's_order": {"agree": 2, "disagree": 0, "too_close_to_tell": 1}}, "TASK against r²SCAN": {"on_each_member's_sign": {"agree": 3, "disagree": 0}, "on_each_pair's_order": {"agree": 2, "disagree": 0, "too_close_to_tell": 1}, "mean_difference": -0.015, "mean_absolute_difference_as_percent_of_the_mean_size": 2.3, "mean_absolute_difference_in_changes_between_members_as_percent_of_their_mean_size": 9.2}, "LAK against r²SCAN": {"on_each_member's_sign": {"agree": 3, "disagree": 0}, "on_each_pair's_order": {"agree": 2, "disagree": 0, "too_close_to_tell": 1}, "mean_difference": 0.042, "mean_absolute_difference_as_percent_of_the_mean_size": 6.3, "mean_absolute_difference_in_changes_between_members_as_percent_of_their_mean_size": 10.0}, "HSE06 against r²SCAN": {"on_each_member's_sign": {"agree": 2, "disagree": 0}, "on_each_pair's_order": {"agree": 0, "disagree": 0, "too_close_to_tell": 1}, "mean_difference": -0.0425, "mean_absolute_difference_as_percent_of_the_mean_size": 6.1, "mean_absolute_difference_in_changes_between_members_as_percent_of_their_mean_size": null}}}, {"quantity": "the holes' optical mass over that of the undoped host's rigid bands with as many, less one, in %", "methods_and_checks": ["Plane-wave PAW calculations in VASP 6.6.1 (our patched build) of ordered supercells with the undoped lattice, on r²SCAN's structures (with rVV10 in a layered host), with no spin–orbit coupling. Our own script unfolds their bands onto the host's. Between two shapes of cell, for 120 donors and acceptors in r²SCAN, the dopant's effect on the Fermi level differed by a median of 0.006 eV (2% of its depth), and for one in ten by over 0.04 eV (9%). Its effect on the mass differed by under 4% of the mass for nine in ten."], "members": [{"member": "1.56% of the P sites (3.4×10²⁰ cm⁻³)", "note": "In TASK the conduction edge is another state than in the other methods.", "r²SCAN": 2.0, "TASK": 2.0, "LAK": 2.0}, {"member": "3.12% of the P sites (6.8×10²⁰ cm⁻³)", "note": "In TASK the conduction edge is another state than in the other methods.", "HSE06": 0.0, "r²SCAN": 3.0, "TASK": 3.0, "LAK": 3.0}, {"member": "6.25% of the P sites (1.4×10²¹ cm⁻³)", "note": "In TASK the conduction edge is another state than in the other methods.", "HSE06": 2.0, "r²SCAN": 4.0, "TASK": 4.0, "LAK": 3.0}], "agreement": {"margin": 8.0, "all methods": {"on_each_member's_sign": {"agree": 0, "disagree": 0, "too_close_to_tell": 3}, "on_each_pair's_order": {"agree": 0, "disagree": 0, "too_close_to_tell": 3}}, "TASK against r²SCAN": {"on_each_member's_sign": {"agree": 0, "disagree": 0, "too_close_to_tell": 3}, "on_each_pair's_order": {"agree": 0, "disagree": 0, "too_close_to_tell": 3}, "mean_difference": 0.0, "mean_absolute_difference_as_percent_of_the_mean_size": null, "mean_absolute_difference_in_changes_between_members_as_percent_of_their_mean_size": null}, "LAK against r²SCAN": {"on_each_member's_sign": {"agree": 0, "disagree": 0, "too_close_to_tell": 3}, "on_each_pair's_order": {"agree": 0, "disagree": 0, "too_close_to_tell": 3}, "mean_difference": -0.333, "mean_absolute_difference_as_percent_of_the_mean_size": null, "mean_absolute_difference_in_changes_between_members_as_percent_of_their_mean_size": null}, "HSE06 against r²SCAN": {"on_each_member's_sign": {"agree": 0, "disagree": 0, "too_close_to_tell": 2}, "on_each_pair's_order": {"agree": 0, "disagree": 0, "too_close_to_tell": 1}, "mean_difference": -2.5, "mean_absolute_difference_as_percent_of_the_mean_size": null, "mean_absolute_difference_in_changes_between_members_as_percent_of_their_mean_size": null}}}, {"quantity": "the lattice's mean linear strain over the dopants' density, in Å³", "methods_and_checks": ["r²SCAN in VASP 6.6.1 (our patched build): the stress of an ordered supercell, relaxed at the undoped lattice, over the host's stiffness. Against measured lattices, for 17 dopants in Si, Ge, diamond, GaAs, GaSb and two oxides, the median error in the strain over the dopants' density was 0.25 Å³, or 9%, with every sign right, which passed our check. In those oxides, Nb's in SrTiO₃ was 1% too large, and Sn's in In₂O₃ 37% too small. It has no layered host."], "members": [{"member": "1.56% of the P sites (3.4×10²⁰ cm⁻³)", "note": "In TASK the conduction edge is another state than in the other methods.", "r²SCAN": -7.14}, {"member": "3.12% of the P sites (6.8×10²⁰ cm⁻³)", "note": "In TASK the conduction edge is another state than in the other methods.", "r²SCAN": -7.15}, {"member": "6.25% of the P sites (1.4×10²¹ cm⁻³)", "note": "In TASK the conduction edge is another state than in the other methods.", "r²SCAN": -7.0}]}]}